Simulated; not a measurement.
{"formula": "HfNbTe4", "space_group": "P-3m1", "property": "Bader charges", "method": {"name": "r²SCAN+rVV10, with Bader's analysis of the density", "program": "our DFT code", "known_error": "In our tests on over 100 crystals, our DFT code's and VASP's mean charges of an element differed by 0.01 e in the median, and by about 0.3 e at most, in perchlorates, where our DFT code's match a calculation with all the electrons."}, "notes": ["Sites are numbered by element in the order of the structure's list, and are given only where an element's atoms differ by 0.05 e or more.", "A Bader charge is not an oxidation state: in a salt it's usually smaller, and in an alloy it also counts how the atoms share the space.", "Our own script averages the atoms' charges, and gives any maximum of the density on a bond between two like atoms of a non-metal or metalloid to those atoms.", "Electrons between the atoms, as in an electride, count as an atom's unless the density has a maximum there.", "The values leave out spin–orbit coupling."], "caution": "The crystal's structure or ground state is in some doubt; see the notes after the results.", "structure": {"cell": {"a": 3.835, "c": 13.593}, "sites": [["Hf", "1a", 0, 0, 0], ["Nb", "1b", 0, 0, 0.5], ["Te", "2d", "1/3", "2/3", 0.1329], ["Te", "2d", "1/3", "2/3", 0.6292]], "relaxed_in": "r²SCAN+rVV10", "starting_structure": "a calculated one, made by putting other elements into a structure from the Materials Project or the Crystallography Open Database and relaxing it with the learned potential PET-OMat"}, "values": {"mean_charges_e": {"Hf": 1.76, "Nb": 1.27, "Te": -0.76}, "charges_of_unlike_sites_e": {"Te1": -0.88, "Te2": -0.63}, "mean_basin_volumes_Å3": {"Hf": 14.5, "Nb": 16.0, "Te": 35.7}}, "ground_state": {"method": "r²SCAN+rVV10", "program": "our DFT code", "energy_above_hull_meV_per_atom": 41, "magnetic_order": "ferromagnetic", "kind_of_order_is_decided_in_this_method": false}, "notes_on_the_results": {"notes": ["The remaining notes are on the crystal's structure and ground state.", "The magnetic order is undecided, since the lowest states are too close to rank with confidence. DFT often gives a metal weak moments that the real one lacks, so this one's may not be real."]}, "run_times": {"this_property": ["Our DFT code, r²SCAN+rVV10 single point with Bader charges (6 atoms, 768 k-points, spin-polarised): 29 s on 16 vCPUs (AMD EPYC)."]}}